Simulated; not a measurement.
{"material": "amorphous La₅₀Hf₄₀Pb₁₀ oxide", "nominal_atomic_percent": {"Hf": 15.09, "La": 18.87, "O": 62.26, "Pb": 3.77}, "how_its_cells_were_made": "The learned potential PET-MAD-S 1.6 cooled 6 melts of about 99 atoms (starting temperature 4300 to 4500 K) at 94 to 99 K/ps, with its pressure corrected to DFT's, to 45% of their starting temperature, and then to 300 K in a few ps. VASP, in r²SCAN+rVV10 without spin, then relaxed each glass's atoms and volume at 0 K. Springs kept the hot anions from pairing. So fast a quench leaves more disorder than a real glass has, and the composition may really crystallise or unmix.", "cell": "Number 3 of 6. One cell's values scatter about the glass's.", "atoms_in_the_cell": {"Hf": 15, "La": 18, "O": 61, "Pb": 4}, "structure": {"method": "A learned potential's quench, last relaxed in r²SCAN+rVV10 by our DFT code.", "cubic_cell_side_angstrom": 11.533, "positions_angstrom": {"Hf": [[1.14, 1.69, 7.94], [4.7, 5.54, 7.28], [9.26, 0.45, 1.97], [6.76, 0.27, 5.22], [9.44, 9.74, 11.2], [10.97, 9.48, 3.17], [7.5, 6.3, 0.51], [2.09, 4.16, 2.06], [3.27, 2.12, 11.23], [1.18, 4.78, 9.4], [0.85, 0.82, 2.53], [4.63, 8.48, 5.49], [4.73, 9.18, 11.28], [6.43, 0.19, 11.11], [7.21, 3.88, 6.0]], "La": [[4.06, 5.52, 11.05], [1.5, 5.14, 5.92], [10.65, 3.3, 0.35], [11.17, 6.85, 0.33], [2.41, 7.87, 2.7], [1.59, 10.65, 11.11], [9.03, 1.16, 8.74], [9.52, 4.95, 8.42], [6.9, 7.74, 9.05], [10.18, 9.6, 7.29], [4.47, 11.37, 8.41], [3.92, 11.12, 2.65], [1.72, 10.48, 5.82], [6.73, 2.54, 2.6], [6.72, 3.46, 10.13], [5.11, 5.45, 3.25], [3.66, 2.19, 5.38], [2.42, 7.85, 8.39]], "O": [[3.34, 6.82, 6.15], [9.02, 2.42, 1.99], [2.87, 4.84, 7.99], [10.65, 0.15, 3.47], [0.02, 7.67, 2.67], [9.33, 10.36, 9.33], [8.54, 8.02, 11.22], [2.25, 0.72, 4.05], [9.21, 5.29, 0.94], [8.83, 7.65, 7.73], [3.25, 5.93, 1.66], [8.6, 5.33, 6.11], [9.42, 9.76, 1.87], [1.84, 3.68, 11.14], [7.66, 5.74, 10.02], [0.46, 5.17, 1.52], [0.08, 3.1, 8.86], [10.94, 5.2, 10.3], [5.67, 7.45, 11.46], [5.77, 10.32, 1.1], [5.46, 0.94, 6.56], [6.15, 4.84, 0.87], [5.99, 7.18, 6.53], [3.18, 9.45, 4.32], [5.2, 1.11, 3.84], [4.7, 6.71, 8.94], [8.69, 2.95, 7.23], [6.07, 9.86, 5.05], [8.52, 11.48, 6.3], [2.7, 4.48, 3.94], [1.89, 6.48, 10.32], [3.72, 3.09, 1.46], [0.67, 2.76, 2.44], [4.35, 0.3, 10.87], [11.15, 9.37, 5.12], [2.03, 1.11, 9.73], [11.32, 9.18, 11.2], [0.28, 5.78, 7.78], [6.35, 4.47, 7.83], [4.39, 3.31, 10.13], [0.86, 9.36, 7.74], [9.03, 2.98, 10.15], [5.09, 4.27, 5.57], [1.14, 10.18, 2.53], [6.07, 9.89, 9.88], [3.76, 9.5, 7.02], [11.07, 0.63, 0.84], [2.72, 0.7, 7.05], [7.68, 0.16, 3.21], [8.39, 11.46, 0.14], [7.21, 4.54, 3.92], [6.33, 1.91, 0.46], [7.53, 2.18, 4.96], [11.2, 0.53, 7.34], [4.8, 7.57, 3.64], [3.27, 9.44, 9.89], [1.49, 2.95, 6.37], [2.37, 0.69, 1.15], [3.2, 9.26, 1.07], [7.6, 6.88, 2.46], [6.75, 1.08, 9.35]], "Pb": [[9.21, 5.41, 3.2], [9.83, 1.65, 5.45], [8.08, 7.37, 5.67], [7.1, 9.2, 2.77]]}}, "density": {"method": "The volume that VASP's r²SCAN+rVV10 gave after the learned potential's quench.", "known_error": "It was 4% from the measured density (root mean square) in 45 oxide glasses and dense films.", "g_per_cm3": 7.56}, "thermal_conductivity": {"method": "Calculated by the harmonic theory of Allen and Feldman, in r²SCAN+rVV10 without spin, by our plane-wave PAW DFT code. That relaxed the cell's atoms again at its volume, to 0.003 eV/Å, and found its force constants by perturbation theory, at 500 eV and Γ. They were interpolated to 4×4×4 wavevectors, with the long-ranged forces of the Born charges. A mode's diffusivity sums its couplings to the others by the heat flux, and we gave that sum's delta function a Gaussian's standard deviation of 0.89 meV, which is four spacings of the lower half of the modes. The modes have Bose–Einstein statistics, and the structure is frozen at every temperature. Anharmonicity, the long free paths of sound waves, any electrons' heat and a film's interfaces are left out.", "known_error": "It usually reads low, and it failed its check on films. For about 55 bulk oxide glasses at room temperature, it gave a median 0.8 of the measured value, and 0.65 to 1.1 for eight in ten. About a quarter of those were measured as diffusivities, which we multiplied by our own heat capacities. For 19 oxide and nitride films the median was 0.8 too, but that range was 0.5 to 1.6, and it predicted the changes between one laboratory's films no better than assuming none. In–Zn and In–Ga–Zn oxides read 0.45 to 0.75, and no oxide of Hf or Zr could be checked. Other temperatures are nearly unchecked, and the cold values can be much lower still, as Si₃N₄'s was at 100 K.", "at_300_k_w_per_m_k": 0.669, "along_x_y_and_z_at_300_k_w_per_m_k": [0.647, 0.68, 0.678], "by_temperature_w_per_m_k": {"100 K": 0.37, "150 K": 0.49, "200 K": 0.573, "250 K": 0.63, "300 K": 0.669, "400 K": 0.715, "500 K": 0.74, "600 K": 0.754}}, "dielectric_response": {"method": "Perturbation theory in r²SCAN+rVV10 by our DFT code, on a shifted 2×2×2 mesh, with the ions' part from the harmonic modes at Γ. One soft mode can dominate that part in a cell.", "known_error": "These weren't themselves checked against measurements. In 356 oxide cells both constants were a median 2% above those of a method in VASP, whose static constant erred by about 25% against measured oxides. That one was 1.6 to 1.8 times too high for five of nine films with much La or Zr, and only 0.4 to 0.6 of the four highest measured constants, those of Nb₂O₅, SrTa₂O₆, LaLuO₃ and a bismuth borate.", "electronic_dielectric_constant": 4.3, "static_dielectric_constant": 22.9, "mean_born_charges_e": {"Hf": 4.78, "La": 4.18, "O": -2.6, "Pb": 2.86}}, "run_times": ["r²SCAN+rVV10 relaxation, perturbation theory with a field and Allen–Feldman sums in our DFT code (98 atoms): 839 s on 16 vCPUs (AMD EPYC)."]}